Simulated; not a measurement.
{"title": "A matched pair for the selective deposition of HfO₂: HfCl₄, with toluidine as the inhibitor, on W(110) and on SiO₂", "precursor": "HfCl₄ [hafnium tetrachloride]", "inhibitor": "toluidine [p-toluidine]", "series": ["Selective deposition: HfCl₄ [hafnium tetrachloride], after each inhibitor, on two surfaces. The first is bare W(110), and the second is amorphous SiO₂ with 4.1 OH per nm²"], "method": "Plane-wave PAW DFT, on periodic slabs. Learned potentials quenched any glass and proposed the poses and paths, and r²SCAN+rVV10 refined the lowest, so it gives the structures, bond lengths and charges. The other functionals' energies are single points on those structures, with hybrids only where the slab has a gap. A lower pose or path may exist, and only a few sorts of first reaction were searched. On a layer those were up to three sorts at what is left of the surface, and one attack on the inhibitor.", "known_errors": "Such calculations failed our test of whether they predict a measured selectivity. A kinetic rule, which we fixed beforehand, turned their energies into a call of growth on one surface, on the other, or with no selectivity. It was right for 22 of 50 published cases (44%), where always saying “no selectivity” is right for 25. Of the 25 selective cases it got 6 and had 3 backwards, and it called 9 of the other 25 selective. Where all the functionals agreed it was right for 19 of 38. On 24 further cases it got 11, as does that same guess. This tests the slabs, the energies and that rule together, and says nothing of any one energy's accuracy. The simpler comparisons of rates that are given here weren't tested themselves, and neither they nor the methods' agreement should be read as a forecast of whether or where a film grows. Each surface is one small, ideal patch, which is taken to stay as it is. A rate is that of the most reactive site that was found, however scarce, so a face with few such sites can seem as reactive as one with many. Steps, grain boundaries, dirt, later reactions, the precursor's decomposition in the gas and the growth of nuclei are left out, so a ratio of first steps' rates isn't a film's selectivity. This method's transition states missed our check against measurements: r²SCAN+rVV10 put 18 of 19, mostly of small molecules on silicon and metals, lower against the gas than experiments do, and was off by 0.38 eV on average (76% of their mean size, or 3.7 decades in a rate at 250 °C), and rev-vdW-DF2 by 0.30 eV (59%). A second check judged r²SCAN+rVV10's mean errors by pass marks that we fixed beforehand. Its measurements are mostly of small molecules, and its desorptions mostly of weakly bound ones, near 200 K. The 55 free-energy barriers to desorption from metals were 22% off, mostly too high, which passes, but is no better than guessing one value for all (rev-vdW-DF2 was 30% off, mostly too low, and misses). Without Au and Ag r²SCAN+rVV10's error is 32%, which would miss. The 31 on bare oxides and graphite were 18% off, which passes (rev-vdW-DF2 was 29% off, and misses). The 20 prefactors of desorption were 1.5 decades off, mostly too high, which only just passes, but is no better than guessing one value for all. The 16 free-energy barriers to a first reaction on metals were 26% off, mostly too low, which misses (rev-vdW-DF2 was 26% off, mostly too low, and misses). The 14 free-energy barriers to a layer's decomposition on metals were 51% off, mostly too high, which misses, and is no better than guessing one value for all (rev-vdW-DF2 was 50% off, and misses). The worst was four times too high, in a perfect layer that left its fragments no free site, and 3 more layers gave no value. The 10 chances that a precursor reacts at a collision were 4.2 decades off, too high in 8, which misses, and is no better than guessing one value for all (rev-vdW-DF2 was 4.0 decades off, too high in 8, and misses). About half of those references are our estimates from the dose that saturates a face, whereas the calculation is for its best site. The 12 chances that H₂ or CH₄ reacts at a collision with a metal were 1.6 decades off, too high in 12, which passes (rev-vdW-DF2 was 1.0 decades off, too high in 10, and passes). The 43 full layers' densities were 27% off, which misses. On metals the outcome was right for 42 of 43 molecules that react on heating, and 18 of 27 that leave whole, which misses. Another 5 of its slowest cases hadn't ended. No rate was checked for a precursor of Mo, Ru or Hf, on a native oxide, or for any precursor on a layer. The SiO₂ slab isn't in its lowest form. The values here count from the slab as it was prepared, unless they say otherwise.", "definitions": "Energies are electronic ones, in eV, with no zero-point term. A binding energy, a top and a reaction energy count from the surface and the molecule apart, and are negative where they lie lower. A reaction's top is its highest saddle, or what stands in for one, and its products may lie higher still. Its barrier is that top above the whole molecule's bound state, as it's given. No barrier was searched between that state and the gas or a path's start, so the desorption barrier is taken as the binding's size. A reaction's values are those of the site where its path was followed, and its product may lie lower at another. A table of the fastest reaction's rates takes each method's own fastest at each temperature. But on a layer each reaction's way in from the gas was followed too, and gives the top where it's the harder step. A star marks what is bound to the surface, and ·H a molecule or ligand that has taken up a hydrogen.", "rates": {"about": "Rates are by transition-state theory, from each named method's energies on r²SCAN+rVV10's structures, with a value for each temperature. The spread is the range of the methods' logarithms. rev-vdW-DF2 and optB88-vdW are close kin, so their agreement shows little. Gases are ideal, with their translation, rigid rotation, symmetry number and spin. Calculated vibrations are r²SCAN+rVV10's harmonic ones, of the whole molecule and of the surface's light atoms that it engages. A small imaginary one counts as real, and any under 50 cm⁻¹ is raised to that. Vibrations from the clean face are r²SCAN+rVV10's harmonic ones for the same sort of state without the inhibitor, so they leave out any entropy that crowding takes. Estimated vibrations come from a rule of ours, which turns a gas's rigid motions into soft vibrations and is fitted to calculated ones, so their prefactors are only typical ones. On 919 calculated states, most of them outside that fit, it misses the free energy's thermal part by 12% on average (about 13-fold in a rate at 280 °C), and by far more with bulky ligands, so it's shifted to match a like calculated state where there is one. Every site is taken to cover 0.2 nm², to match the calculated one, to ignore its neighbours and to trap each molecule that strikes it while it's empty. Desorption follows from that by detailed balance. “At once” marks a constant over kT/h, about 10¹³ s⁻¹, where this theory fails and no spread is given. A reaction's rate is how fast an unreacted site is converted for good, if that were its only reaction. A product can fall back until its by-product leaves, or until a further step uses it up, which is assumed to take a second. Only the time that a site spends unreacted is counted, so a rate can exceed that step's. An H atom that splits off an arriving molecule on a metal is assumed not to return. The rate includes the wait for a molecule, so it can't exceed the collisions, and methods that all reach that limit may still differ on the barrier. Tunnelling, other conformers and a weakly bound molecule's free gliding are left out, so the spread isn't the whole error. These are single steps on an ideal face, and not rates of growth.", "celsius": [150, 250, 350], "pressures_Pa": {"precursor": 10, "inhibitor": 100}}, "surfaces": {"W(110)": {"is": "bare W(110)", "work_function_eV": {"r²SCAN+rVV10": 4.99}}, "SiO₂": {"is": "amorphous SiO₂ with 4.1 OH per nm²", "note": "This is one patch of 1.5 nm² of one glass, whose sites differ from each other and from other patches'. It has strained small rings, and hollows about 5 Å deep.", "slab's_band_edges_from_the_vacuum_eV": {"r²SCAN+rVV10": {"highest_filled": -8.15, "lowest_empty": -1.93}, "HSE06-D3(BJ)": {"highest_filled": -9.09, "lowest_empty": -1.75}}}}, "precursor_on_the_clean_surfaces": {"W(110)": {"cell": "1.13 nm², 64 atoms before the gas, 3×3 k-points and 510 eV", "whole_molecule": {"held_by": "4 bonds between its Hf and the face's W and 3 bonds between its Cl and the face's W", "shortest_distances_Å": {"its Hf to the face's W": 2.76, "its Cl to the face's W": 2.51}, "its_most_stretched_bond": "Hf–Cl, by 10%", "bader_charge_of_the_bound_molecule_e": -0.65, "binding_energy_eV": {"r²SCAN+rVV10": -3.09, "rev-vdW-DF2": -2.74, "optB88-vdW": -2.7, "spread": "0.39 eV (13%)"}, "vibrations": "calculated", "desorption": {"log10_prefactor_per_second_at_250_C": 17.4, "log10_rate_constant_per_second": {"r²SCAN+rVV10": [-18.1, -11.3, -6.7], "rev-vdW-DF2": [-14.0, -8.0, -3.9], "optB88-vdW": [-13.5, -7.6, -3.6], "spread": [4.6, 3.7, 3.1]}}}, "fastest_reaction_by_r²SCAN+rVV10_at_250_C": {"equation": "HfCl₄ → HfCl₃* + Cl*", "doubts": ["Some of these results are doubtful; see the notes after them."], "sort": "scission of its Hf–Cl bond", "lengths_at_its_top_Å": {"Hf–Cl, parting": 3.27}, "bader_charge_of_the_gas's_atoms_at_its_end_e": -1.16, "barrier_eV": {"r²SCAN+rVV10": 0.07, "rev-vdW-DF2": 0.12, "optB88-vdW": 0.26, "spread": "0.19 eV"}, "top_eV": {"r²SCAN+rVV10": -3.02, "rev-vdW-DF2": -2.62, "optB88-vdW": -2.44, "spread": "0.58 eV (19%)"}, "reaction_energy_eV": {"rev-vdW-DF2": -2.66, "optB88-vdW": -2.48}, "vibrations": "calculated", "log10_prefactor_per_second_at_250_C": 12.2, "notes_on_the_results": {"doubts": ["By r²SCAN+rVV10 at 250 °C its product mostly falls back, so its rate rests on the assumed further step, and would be higher if that is quicker, as when its parts move apart on the metal or one of them desorbs."]}}, "log10_rate_of_the_fastest_reaction_per_site_per_second": {"r²SCAN+rVV10": [-0.8, -0.7, -0.6], "rev-vdW-DF2": [-1.3, -1.1, -1.0], "optB88-vdW": [-3.1, -2.6, -2.2], "spread": [2.3, 1.9, 1.6]}}, "SiO₂": {"cell": "1.45 nm², 101 atoms before the gas, 1×1 k-points and 540 eV", "whole_molecule": {"held_by": "2 bonds between its Hf and the face's O and 2 hydrogen bonds between its Cl and the face's H", "shortest_distances_Å": {"its Hf to the face's O": 2.32, "its Cl to the face's H": 2.36}, "its_most_stretched_bond": "Hf–Cl, by 6%", "bader_charge_of_the_bound_molecule_e": -0.04, "binding_energy_eV": {"r²SCAN+rVV10": -1.32, "rev-vdW-DF2": -1.03, "optB88-vdW": -1.28, "HSE06-D3(BJ)": -1.36, "ωB97M-V": -1.44, "spread": "0.41 eV (31%)"}, "vibrations": "calculated", "desorption": {"log10_prefactor_per_second_at_250_C": 17.4, "log10_rate_constant_per_second": {"r²SCAN+rVV10": [3.0, 5.7, 7.6], "rev-vdW-DF2": [6.4, 8.5, 9.9], "optB88-vdW": [3.5, 6.2, 8.0], "HSE06-D3(BJ)": [2.5, 5.4, 7.3], "ωB97M-V": [1.6, 4.6, 6.7], "spread": [4.8, 3.9, 3.2]}}}, "fastest_reaction_by_r²SCAN+rVV10_at_250_C": {"equation": "O–H* + HfCl₄ → O–HfCl₃* + HCl", "sort": "exchange of its Cl with the face's O–H", "lengths_at_its_top_Å": {"O–H, parting": 1.39, "H–Cl, forming": 1.43, "Hf–O, forming": 2.1}, "barrier_eV": {"r²SCAN+rVV10": 0.59, "rev-vdW-DF2": 0.57, "optB88-vdW": 0.59, "HSE06-D3(BJ)": 0.63, "ωB97M-V": 0.72, "spread": "0.15 eV (25%)"}, "top_eV": {"r²SCAN+rVV10": -0.73, "rev-vdW-DF2": -0.47, "optB88-vdW": -0.69, "HSE06-D3(BJ)": -0.73, "ωB97M-V": -0.72, "spread": "0.26 eV (36%)"}, "reaction_energy_with_the_by_product_in_the_gas_eV": {"r²SCAN+rVV10": -0.56, "rev-vdW-DF2": -0.43, "optB88-vdW": -0.59, "HSE06-D3(BJ)": -0.66, "ωB97M-V": -0.67, "spread": "0.24 eV (43%)"}, "desorption_barrier_of_the_by_product_eV": {"r²SCAN+rVV10": 0.5, "rev-vdW-DF2": 0.4, "optB88-vdW": 0.49, "HSE06-D3(BJ)": 0.43, "ωB97M-V": 0.49, "spread": "0.10 eV (20%)"}, "vibrations": "calculated", "log10_prefactor_per_second_at_250_C": 12.5}, "log10_rate_of_the_fastest_reaction_per_site_per_second": {"r²SCAN+rVV10": [4.2, 4.1, 4.0], "rev-vdW-DF2": [4.1, 3.7, 3.1], "optB88-vdW": [4.2, 4.1, 4.0], "HSE06-D3(BJ)": [4.2, 4.1, 4.0], "ωB97M-V": [4.1, 4.1, 4.0], "spread": [0.1, 0.4, 0.9]}}}, "inhibitor_on_the_clean_surfaces": {"W(110)": {"cell": "1.13 nm², 64 atoms before the gas, 3×3 k-points and 510 eV", "whole_molecule": {"held_by": "10 bonds between its C and the face's W and 1 bond between its N and the face's W", "shortest_distances_Å": {"its C to the face's W": 2.18, "its N to the face's W": 2.28}, "its_most_stretched_bond": "C–C, by 6%", "bader_charge_of_the_bound_molecule_e": -1.2, "binding_energy_eV": {"r²SCAN+rVV10": -3.79, "rev-vdW-DF2": -3.29, "optB88-vdW": -3.0, "spread": "0.79 eV (21%)"}, "vibrations": "calculated", "desorption": {"log10_prefactor_per_second_at_250_C": 20.4, "log10_rate_constant_per_second": {"r²SCAN+rVV10": [-25.0, -16.3, -10.4], "rev-vdW-DF2": [-19.1, -11.5, -6.4], "optB88-vdW": [-15.6, -8.7, -4.1], "spread": [9.4, 7.6, 6.3]}}}, "fastest_reaction_by_r²SCAN+rVV10_at_250_C": {"equation": "toluidine → C₇H₈N* + H*, by C–H scission", "sort": "scission of one of its C–H bonds", "lengths_at_its_top_Å": {"C–H, parting": 1.33}, "bader_charge_of_the_gas's_atoms_at_its_end_e": -1.92, "barrier_eV": {"r²SCAN+rVV10": 0.58, "rev-vdW-DF2": 0.63, "optB88-vdW": 0.71, "spread": "0.13 eV (22%)"}, "top_eV": {"r²SCAN+rVV10": -3.21, "rev-vdW-DF2": -2.66, "optB88-vdW": -2.29, "spread": "0.92 eV (29%)"}, "reaction_energy_eV": {"r²SCAN+rVV10": -4.54, "rev-vdW-DF2": -3.9, "optB88-vdW": -3.51, "spread": "1.03 eV (23%)"}, "vibrations": "calculated", "log10_prefactor_per_second_at_250_C": 12.7}, "log10_rate_of_the_fastest_reaction_per_site_per_second": {"r²SCAN+rVV10": [5.4, 5.3, 5.3], "rev-vdW-DF2": [5.4, 5.3, 5.3], "optB88-vdW": [5.2, 5.3, 5.3], "spread": [0.2, 0.0, 0.0]}, "other_reactions": [{"equation": "toluidine → C₇H₈N* + H*, by N–H scission", "doubts": ["Some of these results are doubtful; see the notes after them."], "r²SCAN+rVV10": {"top_eV": -2.91, "reaction_energy_eV": -4.07}, "notes_on_the_results": {"doubts": ["Its reaction energy is that of a lower form of the product, to which no way was calculated."]}}]}, "SiO₂": {"cell": "1.45 nm², 101 atoms before the gas, 1×1 k-points and 540 eV", "whole_molecule": {"held_by": "1 hydrogen bond between its N and the face's H", "shortest_distances_Å": {"its N to the face's H": 1.78}, "bader_charge_of_the_bound_molecule_e": 0.1, "binding_energy_eV": {"r²SCAN+rVV10": -1.15, "rev-vdW-DF2": -1.1, "optB88-vdW": -1.37, "HSE06-D3(BJ)": -1.28, "ωB97M-V": -1.18, "spread": "0.27 eV (23%)"}, "vibrations": "calculated", "desorption": {"log10_prefactor_per_second_at_250_C": 18.6, "log10_rate_constant_per_second": {"r²SCAN+rVV10": [6.1, 8.5, 10.1], "rev-vdW-DF2": [6.7, 9.0, 10.5], "optB88-vdW": [3.4, 6.3, 8.3], "HSE06-D3(BJ)": [4.5, 7.2, 9.0], "ωB97M-V": [5.7, 8.2, 9.8], "spread": [3.3, 2.7, 2.2]}}}, "fastest_reaction_by_r²SCAN+rVV10_at_250_C": {"equation": "OH* + toluidine → C₇H₈N* + H₂O", "sort": "condensation of its N–H with the face's O–H group", "lengths_at_its_top_Å": {"N–H, parting": 1.24, "Si–O, parting": 2.08, "H–O, forming": 1.28, "Si–N, forming": 1.84}, "barrier_eV": {"r²SCAN+rVV10": 1.71, "rev-vdW-DF2": 1.67, "optB88-vdW": 1.77, "HSE06-D3(BJ)": 1.77, "ωB97M-V": 1.82, "spread": "0.15 eV (9%)"}, "top_eV": {"r²SCAN+rVV10": 0.57, "rev-vdW-DF2": 0.57, "optB88-vdW": 0.4, "HSE06-D3(BJ)": 0.49, "ωB97M-V": 0.64, "spread": "0.24 eV (42%)"}, "reaction_energy_with_the_by_product_in_the_gas_eV": {"r²SCAN+rVV10": 0.06, "rev-vdW-DF2": 0.05, "optB88-vdW": -0.12, "HSE06-D3(BJ)": -0.11, "ωB97M-V": -0.03, "spread": "0.18 eV"}, "desorption_barrier_of_the_by_product_eV": {"r²SCAN+rVV10": 0.53, "rev-vdW-DF2": 0.48, "optB88-vdW": 0.53, "HSE06-D3(BJ)": 0.5, "ωB97M-V": 0.49, "spread": "0.05 eV (9%)"}, "vibrations": "calculated", "log10_prefactor_per_second_at_250_C": 12.2}, "log10_rate_of_the_fastest_reaction_per_site_per_second": {"r²SCAN+rVV10": [-7.9, -6.6, -5.7], "rev-vdW-DF2": [-7.9, -6.6, -5.7], "optB88-vdW": [-7.8, -5.0, -4.4], "HSE06-D3(BJ)": [-7.8, -5.8, -5.1], "ωB97M-V": [-8.8, -7.2, -6.3], "spread": [1.0, 2.2, 1.9]}, "other_reactions": [{"equation": "toluidine → C₇H₈N* + H*, by N–H scission, opening one of the face's Si–O bonds", "r²SCAN+rVV10": {"top_eV": 0.31, "reaction_energy_eV": -0.32}, "notes_on_the_results": {"doubts": ["At 250 °C its product mostly falls back."]}}]}}, "inhibitor_layers": {"W(110)": {"form": "a layer of C₇H₈N from toluidine, held by C–W and N–W bonds (toluidine → C₇H₈N* + ½ H₂)", "molecules_in_the_cell": 3, "molecules_per_nm2": 2.0, "height_Å": 3.0, "bonds_to_the_face": {"C–W": {"for_each_molecule": 11.3, "mean_Å": 2.44}, "N–W": {"for_each_molecule": 1.0, "mean_Å": 2.24}}, "share_of_the_face_hidden_from_above": 0.89, "widest_opening_from_above_Å": 1.7, "widest_opening_with_one_missing_Å": 5.7, "energy_of_adding_the_first_eV": {"r²SCAN+rVV10": -3.6, "rev-vdW-DF2": -3.09, "optB88-vdW": -2.75, "spread": "0.85 eV (24%)"}}, "SiO₂": {"form": "a layer of C₇H₈N from toluidine, held by N–Si bonds, in place of some of the face's OH (toluidine + OH* → C₇H₈N* + H₂O)", "molecules_in_the_cell": 5, "molecules_per_nm2": 3.4, "height_Å": 4.8, "bonds_to_the_face": {"N–Si": {"for_each_molecule": 1.0, "mean_Å": 1.7}}, "hydrogen_bonds": {"the face's O–H to its N": {"for_each_molecule": 0.2, "mean_Å": 1.83}, "its N–H to the face's O": {"for_each_molecule": 0.2, "mean_Å": 2.17}}, "share_of_the_face_hidden_from_above": 0.85, "widest_opening_from_above_Å": 3.5, "widest_opening_with_one_missing_Å": 3.7, "face's_protons_left_in_the_cell": {"O–H": 1}, "energy_of_adding_the_first_eV": {"r²SCAN+rVV10": 0.06, "rev-vdW-DF2": 0.05, "optB88-vdW": -0.11, "HSE06-D3(BJ)": -0.11, "ωB97M-V": -0.03, "spread": "0.17 eV"}, "notes_on_the_results": {"doubts": ["By r²SCAN+rVV10 this form wouldn't be taken up in 100 s at 100 Pa and then stay for a second, between 100 and 300 °C, so the layer may not form.", "At 200 °C, with the inhibitor at 100 Pa and what it gives off at 0.1 Pa, this layer's free energy is about 0.4 eV a cell above that of a layer of 1 molecule, by r²SCAN+rVV10 and a lone molecule's thermal terms. So it would fill only with more of the inhibitor, or less of that gas."]}}}, "precursor_on_a_full_layer": {"W(110)": {"cell": "1.48 nm², with 132 atoms in the slab and its layer, 2×2 k-points and a cutoff of 510 eV", "whole_molecule": {"held_by": "bonding of its Hf to an inhibitor's C and hydrogen bonding of its Cl to an inhibitor's H", "shortest_distances_Å": {"its Cl to an inhibitor's H": 2.29, "its Hf to an inhibitor's C": 2.28}, "height_of_its_Hf_above_the_undisturbed_layer's_highest_heavy_atom_Å": 2.0, "bader_charge_of_the_bound_molecule_e": -0.32, "binding_energy_eV": {"r²SCAN+rVV10": -1.4, "rev-vdW-DF2": -1.16, "optB88-vdW": -1.32, "spread": "0.24 eV (17%)"}, "vibrations": "estimated", "desorption": {"log10_prefactor_per_second_at_250_C": 18.3, "log10_rate_constant_per_second": {"r²SCAN+rVV10": [2.4, 5.4, 7.5], "rev-vdW-DF2": [5.2, 7.7, 9.4], "optB88-vdW": [3.4, 6.2, 8.2], "spread": [2.8, 2.3, 1.9]}}}, "fastest_reaction_by_r²SCAN+rVV10_at_250_C": {"equation": "[C₇H₇N]H* + HfCl₄ → [C₇H₇N]HfCl₃* + HCl, where the inhibitor's group is in square brackets", "sort": "an attack at the inhibitor's own N–H", "lengths_at_its_top_Å": {"N–H, parting": 1.64, "H–Cl, forming": 1.39, "Hf–N, forming": 2.03}, "barrier_eV": {"r²SCAN+rVV10": 1.87, "rev-vdW-DF2": 1.71, "optB88-vdW": 1.74, "spread": "0.16 eV (9%)"}, "top_eV": {"r²SCAN+rVV10": 0.47, "rev-vdW-DF2": 0.55, "optB88-vdW": 0.43, "spread": "0.12 eV (26%)"}, "reaction_energy_with_the_by_product_in_the_gas_eV": {"r²SCAN+rVV10": 0.7, "rev-vdW-DF2": 0.73, "optB88-vdW": 0.65, "spread": "0.08 eV (11%)"}, "desorption_barrier_of_the_by_product_eV": {"r²SCAN+rVV10": 0.32, "rev-vdW-DF2": 0.31, "optB88-vdW": 0.35, "spread": "0.04 eV (12%)"}, "vibrations": "estimated", "log10_prefactor_per_second_at_250_C": 13.1}, "log10_rate_of_the_fastest_reaction_per_site_per_second": {"r²SCAN+rVV10": [-7.0, -6.2, -5.4], "rev-vdW-DF2": [-7.9, -6.9, -6.0], "optB88-vdW": [-7.6, -5.7, -5.0], "spread": [0.9, 1.2, 1.0]}, "other_reactions": [{"equation": "HfCl₄ → HfCl₃* + Cl*", "doubts": ["Some of these results are doubtful; see the notes after them."], "r²SCAN+rVV10": {"top_eV": -0.24, "reaction_energy_eV": -0.81}, "notes_on_the_results": {"doubts": ["At 250 °C its product mostly falls back.", "Its saddle wasn't followed down to the reactants and the products."]}}]}, "SiO₂": "It wasn't calculated, since this layer isn't shown to stay at any of these temperatures, by any of the methods."}, "precursor_on_a_layer_with_one_molecule_missing": {"W(110)": {"cell": "1.48 nm², with 116 atoms in the slab and its layer, 2×2 k-points and a cutoff of 510 eV", "not_searched": ["No further reaction was searched, since in the learned potential the precursor reacts freely with the face itself.", "The products of scission of its Hf–Cl bond didn't keep their bonds as DFT relaxed them."], "whole_molecule": {"held_by": "bonding of its Hf to the face's W, bonding of its Cl to the face's W and hydrogen bonding of its Cl to an inhibitor's H", "shortest_distances_Å": {"its Hf to the face's W": 2.82}, "height_of_its_Hf_above_the_undisturbed_layer's_highest_heavy_atom_Å": 0.0, "bader_charge_of_the_bound_molecule_e": -1.05, "binding_energy_eV": {"r²SCAN+rVV10": -3.63, "rev-vdW-DF2": -3.23, "optB88-vdW": -3.23, "spread": "0.40 eV (11%)"}, "vibrations": "estimated", "desorption": {"log10_prefactor_per_second_at_250_C": 18.3, "log10_rate_constant_per_second": {"r²SCAN+rVV10": [-24.3, -16.1, -10.6], "rev-vdW-DF2": [-19.5, -12.2, -7.3], "optB88-vdW": [-19.5, -12.3, -7.4], "spread": [4.8, 3.9, 3.3]}}}, "fastest_reaction_by_r²SCAN+rVV10_at_250_C": {"equation": "HfCl₄ → its products* (Hf–Cl parted)", "doubts": ["Some of these results are doubtful; see the notes after them."], "sort": "the reaction of a pose as DFT relaxed it", "reaction_energy_eV": {"r²SCAN+rVV10": -3.22, "rev-vdW-DF2": -2.87, "optB88-vdW": -2.87, "spread": "0.35 eV (11%)"}, "vibrations": "estimated", "notes_on_the_results": {"doubts": ["No barrier was found on the path to its product. By r²SCAN+rVV10 at 250 °C its product mostly falls back, so its rate rests on the assumed further step, and would be higher if that is quicker.", "That nothing hinders its way from the gas is the learned potential's finding alone."]}}, "log10_rate_of_the_fastest_reaction_per_site_per_second": {"r²SCAN+rVV10": [-4.9, -4.0, -3.3], "rev-vdW-DF2": [-4.4, -3.5, -3.0], "optB88-vdW": [-4.4, -3.5, -3.0], "spread": [0.5, 0.5, 0.3]}}, "SiO₂": "It wasn't calculated, since this layer isn't shown to stay at any of these temperatures, by any of the methods."}, "comparison": {"about": "These are calculated steps on ideal slabs, and no forecast of whether or where a film grows, even where the methods agree. A rule that we built on such steps called 22 of 50 published cases of selective deposition rightly (44%), where always saying “no selectivity” gets 25. What follows comes from the same states as the rates above. The precursor's uptake is how often an empty site gains it for at least a second. Where the bound molecule stays that long, every collision is assumed to count, less any that a calculated saddle before that state turns back. Otherwise it's the collisions times the chance of its likeliest reaction that leaves its central atom there. It has a range where a product can fall back or carry that atom off, or where the whole molecule, if it ignored its neighbours, would fill most sites but leaves within a second, as the further step that uses that state up takes a second or no time. Where r²SCAN+rVV10 has a by-product leave within that second, its calculated exit is the further step, and gives no range. By our own criterion the inhibitor stays where a lone molecule takes the layer's form within 100 s at 100 Pa, and then can't return to the gas within a second. A form that loses an H to a metal, or an acidic one to a bare metallic nitride's N or a metal's adsorbed O (whose hop to the metal is assumed), stays instead unless it's over 0.2 eV uphill in free energy, with that H adsorbed or gone as H₂ at 0.1 Pa, and always where we lack the H's energy. The layer is then taken to be complete, unless heat removes one of its molecules, or takes one over the top of a scission on a metal (other than a β hydrogen's), within a second, which may only thin it, and the precursor then has no rate. Nor has it where a form that wouldn't last crosses such a top, or loses one of two fragments other than H, sooner than it returns to the gas. Otherwise, where no form stays the surface is taken to be clean, though a few molecules may still break there, and where only another form does, whose layer wasn't calculated, the precursor has no rate. A layer is full by our own cut-off on what a further molecule gains, and a missing molecule's site is as it was before the inhibitor came. Further bonds, cross-links and reactions of a molecule's leftover ligands are left out, and only a few sorts of loss were searched. A form that has given off a by-product is assumed not to return, though on a hydroxylated oxide it might, by taking a neighbouring OH's proton.", "the_inhibitor's_fate": {"W(110)": {"note": "These leave out its decomposition, which has no calculated rate.", "r²SCAN+rVV10": ["stays unless it decomposes", "stays unless it decomposes", "stays unless it decomposes"], "rev-vdW-DF2": ["stays unless it decomposes", "stays unless it decomposes", "stays unless it decomposes"], "optB88-vdW": ["stays unless it decomposes", "stays unless it decomposes", "stays unless it decomposes"]}, "SiO₂": {"r²SCAN+rVV10": ["reacts too slowly to stay", "reacts too slowly to stay", "reacts too slowly to stay"], "rev-vdW-DF2": ["reacts too slowly to stay", "reacts too slowly to stay", "reacts too slowly to stay"], "optB88-vdW": ["reacts too slowly to stay", "reacts too slowly to stay", "reacts too slowly to stay"], "HSE06-D3(BJ)": ["reacts too slowly to stay", "reacts too slowly to stay", "reacts too slowly to stay"], "ωB97M-V": ["reacts too slowly to stay", "reacts too slowly to stay", "reacts too slowly to stay"]}}, "log10_of_the_precursor's_uptake_on_W(110)_over_that_on_SiO₂": {"without the inhibitor": {"r²SCAN+rVV10": [0.0, 0.0, 0.0], "rev-vdW-DF2": [0.1, 0.4, 1.0], "optB88-vdW": [0.0, 0.0, 0.1], "spread": [0.1, 0.4, 1.0]}}, "at_250_C": {"the inhibitor": "By r²SCAN+rVV10, on W(110) the inhibitor stays unless it decomposes, and on SiO₂ it reacts too slowly to stay. On W(110) no rate is given for the layer's loss by heat or H₂O.", "without the inhibitor": "By r²SCAN+rVV10, on W(110) the precursor binds by 3.1 eV and stays, and is assumed to be taken up at every collision, which is an upper limit, as any barrier on its way in is left out. On SiO₂ the precursor is taken up by reacting (O–H* + HfCl₄ → O–HfCl₃* + HCl), at about 10^4 s⁻¹. Its calculated uptake is within tenfold on the two by all 3 methods. It's over 1 s⁻¹ on both by all 3 methods."}}}